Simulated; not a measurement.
{"property": "adsorption energy", "adsorbate": "Cl2", "adsorbate_name": "chlorine", "adsorbate_formula": "Cl2", "surface": "bare Ru(0001)", "series": ["Adsorption of the halogens on bare Ru(0001), changing the halogen", "Adsorption of chlorinating gases on bare Ru(0001), changing the gas", "Adsorption of Cl2 on the close-packed faces of bare metals, changing the metal", "Adsorption of Cl2 on the metals, nitrides and oxides that meet in selective deposition, changing the surface", "Adsorption of Cl2 on Ru(0001), changing how the surface is ended"], "definition": "The energy of the slab with one adsorbate, less those of the relaxed clean slab and the free adsorbate, so that a negative one means binding. It has no zero-point, thermal or spin–orbit term.", "method": "Plane-wave PAW DFT, with a dipole correction and Gaussian smearing of 0.2 eV, extrapolated to none. r²SCAN+rVV10 relaxed the slabs at a cutoff of 570 eV with a shifted 2×2 mesh, and their energies are single points with a shifted 3×3 mesh. rev-vdW-DF2, vdW-DF2 and RPBE each relaxed the lowest structure and its references again, with no search of its own (so a looser form may be lower in it) and with the slab scaled to its own lattice, at 510 eV (570 for vdW-DF2). The free adsorbate is in a box, at Γ with 0.01 eV of smearing. The DFT code's cutoffs are the middle of a smooth edge, and its single points have its search for lower electronic states. The slab's runs have no spin.", "slab": "The slab was cut from the bulk crystal, with 4 atomic layers. The lowest 2 are held at the bulk's places. Its cell has 64 Ru, and one adsorbate on one side, which is 0.99 per nm².", "search": "The learned potential PET-MAD with D3 and another learned potential proposed poses from 208 starts and 24 further moves. DFT took a few steps in 5 trials, and went on to relax 3. The search was for the whole molecule, and didn't look for its reactions, whose products may lie much lower. Starts were put in contact, so a barrier may lie between the gas and a structure here.", "known_errors": "Against 21 measured energies of atoms, CH₃, CO and NO on late transition metals, most at a higher coverage than ours, r²SCAN+rVV10 failed our check. It missed them by 0.55 eV on average (23% of their mean), always binding too strongly, and changes between like cases by 0.14 eV (38%). The other methods' errors in the energies were 20% in rev-vdW-DF2, 8% in vdW-DF2 and 8% in RPBE. For CO and NO alone r²SCAN+rVV10's error was 51%, and it put CO on another site on 4 of 5 metals where it is measured on top. None of those adsorbates had Cl. Against the RPA on its own structures, on Cu, Ru, Mo and TiN, r²SCAN+rVV10 bound molecules more strongly by 0.42 eV on average (44%, in 38 cases), and atoms and radicals by 0.45 eV (12%, in 17). rev-vdW-DF2 did so by 21% and 13%. In 70 random cases, two searches that were at least as thorough as this one differed by over 0.05 eV in five (by up to 1.2 eV, or about 50%), and in a sixth only one of them found a minimum with the molecule whole. So a lower structure is missed in a few per cent or more. In 25 cases, 1.3 to 2 times the area moved the energy by 0.02 eV on average (1%), and 0.19 at most. On ten metallic faces two more held layers moved CO's and O's energies by 0.06 eV on average (2%), and by 0.13 at most.", "outcome": "No start stayed whole when DFT relaxed it, even one that began with no bond to the surface, so there is no value for the whole adsorbate. The rest is for the lowest product of those starts or of the same at other sites, which needn't be the lowest that there is.", "energy_of_that_product_eV": {"r²SCAN+rVV10": -5.68, "rev-vdW-DF2": -5.18, "vdW-DF2": -4.48, "RPBE": -4.26}, "agreement": "The 4 functionals agree on the sign. They span 1.42 eV, or 25% of r²SCAN+rVV10's value.", "in_r²SCAN+rVV10": {"geometry": {"about": "A bond here is a distance within 0.4 Å of the sum of two covalent radii, or 0.3 Å with H.", "binding": "It is split into 2 × Cl (bonded to the surface's Ru). Within the adsorbate 1 Cl–Cl bond opened.", "bonds_to_the_surface": {"adsorbate Cl to surface Ru": {"ang": [2.47, 2.47, 2.48, 2.48, 2.48, 2.48], "bond_index_ICOBI": [0.27, 0.27, 0.27, 0.27, 0.27, 0.27]}}, "height_of_its_lowest_Cl_over_the_outermost_Ru_ang": 1.94, "largest_move_in_the_slab_but_for_H_ang": {"Ru": 0.04}, "shortest_distance_to_its_periodic_images_ang": 6.8}, "rVV10's_term_within_the_whole_eV": -0.38, "bader_charges_e": {"net_on_the_adsorbate's_atoms": -0.96, "at_its_closest_bonds_before_and_after": {"adsorbate Cl": [0.0, -0.48], "surface Ru": [-0.06, 0.09]}}, "dipole_of_the_free_adsorbate_debye": 0.0, "work_function_clean_and_covered_eV": [5.15, 5.04], "d_band_centre_of_the_clean_site_from_the_fermi_level_eV": {"Ru": -1.59}, "structure": {"about": "In Å, from the slab's nearest atom, with z along the outward normal.", "cell_ang": [[10.788, 0.0, 0.0], [-5.394, 9.343, 0.0], [0.0, 0.0, 23.0]], "adsorbate": ["Cl 0.03 -1.53 1.93", "Cl 2.72 1.57 1.93"], "nearest_atoms_of_the_slab": ["Ru 0.00 0.00 0.00", "Ru 1.38 2.36 0.00", "Ru 1.36 -2.33 0.01", "Ru 2.75 0.03 -0.02", "Ru -1.33 -2.33 0.01", "Ru 4.07 2.35 0.00", "Ru 2.71 4.72 -0.01", "Ru 0.03 -4.68 -0.02", "Ru 5.45 -0.01 -0.01", "Ru -2.71 0.03 -0.02"]}}, "as_the_other_functionals_relaxed_it": {"rev-vdW-DF2": {"lattice_longer_by_percent": 0.5, "bond_from_its_Cl_to_Ru_ang": 2.47}, "vdW-DF2": {"lattice_longer_by_percent": 3.6, "bond_from_its_Cl_to_Ru_ang": 2.59}, "RPBE": {"lattice_longer_by_percent": 1.4, "bond_from_its_Cl_to_Ru_ang": 2.52}}, "orbital_levels_from_the_vacuum_eV": {"about": "An empty level within 1.2 eV of the vacuum is left out.", "r²SCAN+rVV10": {"free_adsorbate": {"highest_filled": -7.58, "lowest_empty": -4.12}}}, "runs_below": "They are those on the slab with its adsorbate, and any that ran out of memory. The references' had like inputs, and are left out with their warnings. The first steps were stopped after six on purpose, which the DFT code can call a failure.", "run_times": ["relaxations with a learned potential, and not DFT (66 atoms): 23 s on one shared H100.", "search for poses with the learned potential PET-MAD-S 1.6.0 and D3 (66 atoms): 286 s on 16 vCPUs (AMD EPYC).", "r²SCAN+rVV10 first steps from several poses in the DFT code, 2 runs (66 atoms): 213 to 629 s each on 8 vCPUs (AMD EPYC).", "r²SCAN+rVV10 relaxation, 3 runs (66 atoms): 133 to 379 s each on 8 vCPUs (AMD EPYC).", "r²SCAN+rVV10 single point (66 atoms): 1,267 s on 8 vCPUs (Intel Xeon).", "rev-vdW-DF2 relaxation (66 atoms): 95 s on 8 vCPUs (AMD EPYC).", "rev-vdW-DF2 single point (66 atoms): 119 s on 8 vCPUs (AMD EPYC).", "vdW-DF2 relaxation (66 atoms): 141 s on 8 vCPUs (AMD EPYC).", "vdW-DF2 single point (66 atoms): 134 s on 8 vCPUs (AMD EPYC).", "RPBE relaxation (66 atoms): 113 s on 8 vCPUs (AMD EPYC).", "RPBE single point (66 atoms): 84 s on 8 vCPUs (AMD EPYC)."]}